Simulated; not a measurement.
{"material": "amorphous Al₀.₆Ca₀.₄O₁.₃ on Ge", "family": "amorphous insulators on silicon, germanium and other cubic channels", "design": {"channel": "Ge", "host": "Al", "guest": "Ca", "share": 0.4, "nitrogen": 0}, "what": "one periodic stack of amorphous Al₀.₆Ca₀.₄O₁.₃ and Ge(001), with two interfaces", "formula": "Al38Ca25Ge88O98", "method": "A stack is periodic, with two abrupt interfaces on Ge(001), and has no native oxide, interlayer, hydrogen or fixed charge. The insulator has just enough extra anions to take the electrons of the faces' cut bonds. The insulator was melted and quenched between the faces by the learned potential PET-MAD, with every mass set to 25 u, under restraints that keep the channel whole, its back bonds free of anions, the anions apart and the film unpolarised. Then r²SCAN relaxed it for up to about eight steps at one k-point, with the channel's inner planes held, and lined up the two sides by the potentials at their atoms. The insulator's edges are medians over 6 cells of the glass alone, which PET-MAD quenched and r²SCAN relaxed. They are from PBE0 with 1/ε∞ of exact exchange, in one snapshot of PET-MAD's zero-point and 300 K vibrations. The channel's edges are HSE06's at r²SCAN's lattice, with the valence edge raised as spin–orbit coupling raises r²SCAN's. The code is our DFT code, but for the channel's lattice and spin–orbit shift and the glass's ε∞, which are VASP's.", "check_against_measurements": {"summary": "This method failed its check, against internal photoemission from one group on 12 channels and photoemission from seven groups on silicon. Between channels, a change in the insulator's conduction edge over the channel's valence edge was 0.68 eV off (root mean square), where 0.5 was allowed and predicting no change gives 0.70. A change of insulator was 0.69 eV off for electrons, against 0.64, and 0.87 for holes, against 0.92. Without silica, both were about twice as far off as predicting no change. Against internal photoemission, the conduction edges of insulators other than silica lay 0.5 eV too low on silicon, on average, and 0.5 eV too high on germanium. Barriers for holes were 0.7 eV too high on average, and Al₂O₃'s and HfO₂'s on silicon 0.9 to 2.3 eV too high. Nine of the alloy channels weren't compared, SiGe among them. The channel's gap, which the barrier for electrons subtracts, is unchecked, as are the density, the permittivity and the bonds.", "properties": {}}, "caveats": ["The potential feels no long-range field, and it sets where the ions near the interface end up, and so the interface's dipole. Melting eight pairs again in r²SCAN moved their mean barriers by up to 0.7 eV, and the standard errors leave that out.", "A stack has a gap if r²SCAN gives it over 0.3 eV at its one k-point. The others are averaged in, and the mean is unsound if they are the majority.", "By our own rule, a cell is partly crystallised if its cations' strongest Bragg peak is over half a perfect crystal's. Glassy ones have 0.15 to 0.4 of it, and some lie between.", "The hybrid's gaps of these glasses can miss those of real films by about 2 eV either way. Silica's is 9.9 eV against a measured 8.9 (Afanas'ev and Stesmans, 2000)."], "against_photoemission": "This very pair wasn't compared. In the check's Al₂O₃ on Ge, the insulator's conduction edge over the channel's valence edge is 0.58 eV above one group's measured value, and the barrier for holes is 0.48 eV above what follows from that group's gap of the insulator. This design may miss by another amount.", "this_stack": {"electron_barrier_ev": 2.767, "hole_barrier_ev": 3.132, "r2scan_gap_at_one_k_point_ev": 0.835}, "mean_of_all_stacks": {"electron_barrier_ev": 3.037, "hole_barrier_ev": 2.862, "percent_with_a_gap": 80.0}, "partly_crystallised": false, "strongest_bragg_peak_of_the_cations": 0.182, "mean_atom_of_the_channel_faces": {"bonds_to_insulator_anions": 2.0, "bonds_to_insulator_cations": 0.125, "bonds_along_the_face": 0.0, "share_with_under_four_bonds": 0.0}, "largest_force_left_ev_angstrom": 0.078, "quench_ps": 13.8, "structure_from_learned_potential": {"lattice_angstrom": [[11.361, 0.0, 0.0], [0.0, 11.361, 0.0], [0.0, 0.0, 33.918]], "sites_fractional": [["Ge", 0.9821, 0.0423, 0.4281], ["Ge", 0.2984, 0.2301, 0.4178], ["Ge", 0.0346, 0.5015, 0.4241], ["Ge", 0.2352, 0.7293, 0.4271], ["Ge", 0.5386, 0.9932, 0.4162], ["Ge", 0.7136, 0.2309, 0.4153], ["Ge", 0.4809, 0.4804, 0.42], ["Ge", 0.7673, 0.7362, 0.4166], ["Ge", 0.1438, 0.3564, 0.382], ["Ge", 0.3935, 0.0983, 0.373], ["Ge", 0.1131, 0.8829, 0.3879], ["Ge", 0.371, 0.6257, 0.3796], ["Ge", 0.6172, 0.3781, 0.3754], ["Ge", 0.8667, 0.132, 0.3756], ["Ge", 0.6474, 0.8633, 0.374], ["Ge", 0.8897, 0.6065, 0.378], ["Ge", 0.0024, 0.2538, 0.3369], ["Ge", 0.2417, 0.9909, 0.3377], ["Ge", 0.0042, 0.7504, 0.3387], ["Ge", 0.2484, 0.4975, 0.337], ["Ge", 0.4986, 0.2474, 0.334], ["Ge", 0.7535, 0.0011, 0.3334], ["Ge", 0.5004, 0.749, 0.3367], ["Ge", 0.7517, 0.4982, 0.3358], ["Ge", 0.125, 0.125, 0.2931], ["Ge", 0.375, 0.375, 0.2931], ["Ge", 0.125, 0.625, 0.2931], ["Ge", 0.375, 0.875, 0.2931], ["Ge", 0.625, 0.125, 0.2931], ["Ge", 0.875, 0.375, 0.2931], ["Ge", 0.625, 0.625, 0.2931], ["Ge", 0.875, 0.875, 0.2931], ["Ge", 0.0, 0.0, 0.2512], ["Ge", 0.25, 0.25, 0.2512], ["Ge", 0.0, 0.5, 0.2512], ["Ge", 0.25, 0.75, 0.2512], ["Ge", 0.5, 0.0, 0.2512], ["Ge", 0.75, 0.25, 0.2512], ["Ge", 0.5, 0.5, 0.2512], ["Ge", 0.75, 0.75, 0.2512], ["Ge", 0.125, 0.375, 0.2093], ["Ge", 0.375, 0.125, 0.2093], ["Ge", 0.125, 0.875, 0.2093], ["Ge", 0.375, 0.625, 0.2093], ["Ge", 0.625, 0.375, 0.2093], ["Ge", 0.875, 0.125, 0.2093], ["Ge", 0.625, 0.875, 0.2093], ["Ge", 0.875, 0.625, 0.2093], ["Ge", 0.0, 0.25, 0.1675], ["Ge", 0.25, 0.0, 0.1675], ["Ge", 0.0, 0.75, 0.1675], ["Ge", 0.25, 0.5, 0.1675], ["Ge", 0.5, 0.25, 0.1675], ["Ge", 0.75, 0.0, 0.1675], ["Ge", 0.5, 0.75, 0.1675], ["Ge", 0.75, 0.5, 0.1675], ["Ge", 0.125, 0.125, 0.1256], ["Ge", 0.375, 0.375, 0.1256], ["Ge", 0.125, 0.625, 0.1256], ["Ge", 0.375, 0.875, 0.1256], ["Ge", 0.625, 0.125, 0.1256], ["Ge", 0.875, 0.375, 0.1256], ["Ge", 0.625, 0.625, 0.1256], ["Ge", 0.875, 0.875, 0.1256], ["Ge", 0.9992, 0.0032, 0.0815], ["Ge", 0.252, 0.251, 0.0829], ["Ge", 0.0005, 0.5023, 0.0832], ["Ge", 0.2515, 0.752, 0.0847], ["Ge", 0.5012, 0.0005, 0.0865], ["Ge", 0.7507, 0.2528, 0.0822], ["Ge", 0.5006, 0.5046, 0.0812], ["Ge", 0.7492, 0.7535, 0.0822], ["Ge", 0.1383, 0.3889, 0.0413], ["Ge", 0.3909, 0.1312, 0.0454], ["Ge", 0.1441, 0.8892, 0.0434], ["Ge", 0.3739, 0.6353, 0.0407], ["Ge", 0.6364, 0.3879, 0.0395], ["Ge", 0.8684, 0.1245, 0.0375], ["Ge", 0.619, 0.8834, 0.0425], ["Ge", 0.8853, 0.6375, 0.0411], ["Ge", 0.9952, 0.2734, 0.004], ["Ge", 0.2893, 0.9967, 0.0022], ["Ge", 0.0303, 0.7589, 0.0034], ["Ge", 0.2308, 0.5418, 0.9965], ["Ge", 0.5108, 0.2549, 0.0028], ["Ge", 0.7013, 0.0352, 0.9976], ["Ge", 0.4837, 0.7743, 0.9991], ["Ge", 0.7823, 0.4985, 0.9964], ["O", 0.463, 0.0477, 0.7809], ["O", 0.8825, 0.8069, 0.8996], ["O", 0.7137, 0.2021, 0.687], ["Al", 0.7395, 0.6243, 0.5621], ["O", 0.1087, 0.6384, 0.4385], ["Al", 0.4112, 0.9547, 0.5927], ["O", 0.0518, 0.748, 0.768], ["O", 0.3776, 0.3622, 0.4308], ["O", 0.3689, 0.8854, 0.8388], ["Al", 0.6542, 0.5592, 0.7526], ["Al", 0.0091, 0.9171, 0.6322], ["O", 0.5569, 0.5483, 0.7936], ["O", 0.4181, 0.319, 0.9697], ["Al", 0.1018, 0.4265, 0.5125], ["O", 0.1658, 0.2905, 0.5038], ["Al", 0.2402, 0.7184, 0.6109], ["O", 0.1637, 0.9164, 0.7152], ["O", 0.6769, 0.481, 0.5598], ["O", 0.6108, 0.1242, 0.4344], ["Ca", 0.4371, 0.216, 0.6159], ["O", 0.3232, 0.1639, 0.4671], ["O", 0.619, 0.1587, 0.9808], ["O", 0.7589, 0.2939, 0.461], ["Ca", 0.063, 0.1949, 0.5596], ["O", 0.3359, 0.037, 0.6278], ["O", 0.2084, 0.6514, 0.7139], ["O", 0.2175, 0.699, 0.5604], ["O", 0.9501, 0.851, 0.9705], ["Ca", 0.9564, 0.6779, 0.4897], ["Al", 0.1317, 0.126, 0.932], ["Al", 0.7396, 0.8145, 0.7783], ["O", 0.4026, 0.3142, 0.6776], ["O", 0.5913, 0.4152, 0.9283], ["Ca", 0.4776, 0.0516, 0.5088], ["O", 0.6645, 0.1658, 0.8858], ["Al", 0.5945, 0.4014, 0.8058], ["Al", 0.0018, 0.7474, 0.8172], ["O", 0.6618, 0.6424, 0.4381], ["O", 0.1495, 0.1949, 0.8868], ["O", 0.307, 0.8134, 0.7727], ["O", 0.0988, 0.9835, 0.9151], ["O", 0.6923, 0.9381, 0.8665], ["Al", 0.9083, 0.0676, 0.7782], ["O", 0.116, 0.056, 0.5164], ["O", 0.6484, 0.7228, 0.5903], ["Al", 0.7283, 0.8532, 0.6115], ["Ca", 0.8257, 0.9108, 0.5105], ["O", 0.2923, 0.1823, 0.8242], ["O", 0.3055, 0.6434, 0.8386], ["O", 0.6905, 0.1093, 0.5187], ["O", 0.1201, 0.8204, 0.8397], ["Ca", 0.5181, 0.7226, 0.4772], ["Ca", 0.7721, 0.012, 0.6931], ["O", 0.232, 0.5831, 0.6372], ["Ca", 0.8656, 0.3865, 0.5754], ["Al", 0.0807, 0.0371, 0.7055], ["O", 0.8001, 0.9561, 0.7644], ["Ca", 0.4235, 0.5212, 0.6737], ["Al", 0.7288, 0.2669, 0.6404], ["Ca", 0.914, 0.1843, 0.8626], ["O", 0.5167, 0.2804, 0.7868], ["O", 0.4496, 0.6653, 0.5372], ["O", 0.1752, 0.4004, 0.6915], ["Al", 0.1715, 0.1506, 0.4829], ["O", 0.4815, 0.555, 0.6112], ["O", 0.385, 0.8863, 0.9801], ["O", 0.1054, 0.1365, 0.4361], ["O", 0.1665, 0.1537, 0.6797], ["Al", 0.722, 0.0352, 0.9059], ["O", 0.8237, 0.3373, 0.9072], ["Al", 0.3004, 0.6485, 0.5211], ["Al", 0.4911, 0.6902, 0.5866], ["O", 0.9883, 0.551, 0.685], ["Ca", 0.9601, 0.5812, 0.7508], ["Ca", 0.7688, 0.7679, 0.9541], ["O", 0.8846, 0.828, 0.6184], ["O", 0.998, 0.1211, 0.7393], ["O", 0.2904, 0.5, 0.9522], ["Al", 0.9534, 0.3719, 0.9304], ["Ca", 0.1629, 0.9025, 0.5485], ["Ca", 0.1785, 0.013, 0.8504], ["Ca", 0.5772, 0.31, 0.7155], ["O", 0.5991, 0.3438, 0.6268], ["O", 0.7405, 0.9373, 0.569], ["O", 0.9663, 0.9905, 0.674], ["Al", 0.4255, 0.4218, 0.9292], ["O", 0.986, 0.5937, 0.8281], ["Ca", 0.6383, 0.0742, 0.8162], ["Al", 0.6715, 0.3172, 0.8968], ["O", 0.6744, 0.8974, 0.6553], ["O", 0.912, 0.3687, 0.8312], ["O", 0.7694, 0.6571, 0.5138], ["Ca", 0.4967, 0.668, 0.8445], ["Al", 0.034, 0.4549, 0.8444], ["O", 0.6576, 0.3954, 0.8519], ["Al", 0.2626, 0.7789, 0.8234], ["Al", 0.5514, 0.4327, 0.5874], ["Al", 0.8474, 0.3321, 0.785], ["O", 0.9099, 0.4025, 0.9817], ["O", 0.9819, 0.7956, 0.5407], ["O", 0.7209, 0.415, 0.7709], ["O", 0.0572, 0.4217, 0.5615], ["Al", 0.1833, 0.7842, 0.7395], ["O", 0.0897, 0.025, 0.6055], ["O", 0.0127, 0.0788, 0.8169], ["O", 0.4582, 0.5725, 0.9058], ["O", 0.5308, 0.0572, 0.5817], ["O", 0.6809, 0.6773, 0.8852], ["O", 0.8387, 0.7823, 0.8203], ["O", 0.5094, 0.9182, 0.4603], ["Al", 0.1446, 0.5528, 0.6814], ["O", 0.8755, 0.0508, 0.9112], ["O", 0.5067, 0.5018, 0.4712], ["O", 0.3897, 0.792, 0.6098], ["O", 0.6, 0.5146, 0.7069], ["O", 0.22, 0.2418, 0.6046], ["O", 0.0973, 0.7869, 0.6176], ["O", 0.872, 0.6082, 0.5906], ["O", 0.8977, 0.2549, 0.5292], ["Ca", 0.24, 0.4316, 0.5887], ["O", 0.2393, 0.5077, 0.5142], ["Al", 0.9611, 0.9233, 0.9216], ["Al", 0.39, 0.1853, 0.7838], ["O", 0.8072, 0.1825, 0.7941], ["Al", 0.2505, 0.2842, 0.8608], ["O", 0.5755, 0.7012, 0.9647], ["O", 0.1645, 0.3871, 0.8333], ["O", 0.3563, 0.9436, 0.5453], ["Al", 0.81, 0.1846, 0.4959], ["O", 0.4365, 0.3561, 0.5638], ["Ca", 0.9834, 0.3246, 0.6901], ["Ca", 0.2468, 0.5483, 0.8888], ["O", 0.6985, 0.9594, 0.9519], ["O", 0.3468, 0.3644, 0.889], ["O", 0.9967, 0.4775, 0.4759], ["O", 0.3046, 0.7271, 0.4748], ["O", 0.2288, 0.1001, 0.9704], ["O", 0.845, 0.3724, 0.6431], ["O", 0.0251, 0.4647, 0.8974], ["Ca", 0.8125, 0.561, 0.657], ["Al", 0.2662, 0.2753, 0.6978], ["O", 0.0327, 0.2443, 0.9522], ["O", 0.7591, 0.1775, 0.6003], ["O", 0.8868, 0.0654, 0.4698], ["Al", 0.9681, 0.733, 0.5874], ["Al", 0.6831, 0.0799, 0.5703], ["Ca", 0.118, 0.247, 0.7815], ["Al", 0.6009, 0.586, 0.9259], ["Ca", 0.37, 0.364, 0.5002], ["Al", 0.2017, 0.1088, 0.6294], ["O", 0.2903, 0.231, 0.7467], ["O", 0.5869, 0.8374, 0.7924], ["O", 0.7568, 0.6761, 0.7525], ["O", 0.756, 0.5654, 0.9499], ["Al", 0.4365, 0.8985, 0.7913], ["O", 0.1193, 0.6469, 0.9803], ["Ca", 0.7038, 0.4895, 0.4832], ["O", 0.8544, 0.8094, 0.4521], ["Al", 0.7662, 0.8035, 0.8662], ["Ca", 0.8126, 0.5216, 0.8682], ["O", 0.9626, 0.3726, 0.7538]]}, "structure_after_r2scan": {"lattice_angstrom": [[11.361, 0.0, 0.0], [0.0, 11.361, 0.0], [0.0, 0.0, 33.918]], "sites_fractional": [["Ge", 0.9751, 0.042, 0.4263], ["Ge", 0.2988, 0.2343, 0.4143], ["Ge", 0.0324, 0.5021, 0.4213], ["Ge", 0.2299, 0.7296, 0.4248], ["Ge", 0.5367, 0.9939, 0.4139], ["Ge", 0.7117, 0.2327, 0.4131], ["Ge", 0.4787, 0.4843, 0.418], ["Ge", 0.7632, 0.7334, 0.4148], ["Ge", 0.1416, 0.3555, 0.3811], ["Ge", 0.3911, 0.0973, 0.3716], ["Ge", 0.1092, 0.8837, 0.3882], ["Ge", 0.3681, 0.6283, 0.3785], ["Ge", 0.6154, 0.3807, 0.3746], ["Ge", 0.8635, 0.1317, 0.3741], ["Ge", 0.6466, 0.8632, 0.3729], ["Ge", 0.8882, 0.6061, 0.3766], ["Ge", 0.0012, 0.2531, 0.3359], ["Ge", 0.2388, 0.9901, 0.3366], ["Ge", 0.0041, 0.7508, 0.338], ["Ge", 0.2476, 0.4968, 0.3362], ["Ge", 0.4983, 0.2469, 0.3333], ["Ge", 0.752, 0.0003, 0.3322], ["Ge", 0.4997, 0.7494, 0.3357], ["Ge", 0.7506, 0.4981, 0.3346], ["Ge", 0.125, 0.125, 0.2931], ["Ge", 0.375, 0.375, 0.2931], ["Ge", 0.125, 0.625, 0.2931], ["Ge", 0.375, 0.875, 0.2931], ["Ge", 0.625, 0.125, 0.2931], ["Ge", 0.875, 0.375, 0.2931], ["Ge", 0.625, 0.625, 0.2931], ["Ge", 0.875, 0.875, 0.2931], ["Ge", 0.0, 0.0, 0.2512], ["Ge", 0.25, 0.25, 0.2512], ["Ge", 0.0, 0.5, 0.2512], ["Ge", 0.25, 0.75, 0.2512], ["Ge", 0.5, 0.0, 0.2512], ["Ge", 0.75, 0.25, 0.2512], ["Ge", 0.5, 0.5, 0.2512], ["Ge", 0.75, 0.75, 0.2512], ["Ge", 0.125, 0.375, 0.2093], ["Ge", 0.375, 0.125, 0.2093], ["Ge", 0.125, 0.875, 0.2093], ["Ge", 0.375, 0.625, 0.2093], ["Ge", 0.625, 0.375, 0.2093], ["Ge", 0.875, 0.125, 0.2093], ["Ge", 0.625, 0.875, 0.2093], ["Ge", 0.875, 0.625, 0.2093], ["Ge", 0.0, 0.25, 0.1675], ["Ge", 0.25, 0.0, 0.1675], ["Ge", 0.0, 0.75, 0.1675], ["Ge", 0.25, 0.5, 0.1675], ["Ge", 0.5, 0.25, 0.1675], ["Ge", 0.75, 0.0, 0.1675], ["Ge", 0.5, 0.75, 0.1675], ["Ge", 0.75, 0.5, 0.1675], ["Ge", 0.125, 0.125, 0.1256], ["Ge", 0.375, 0.375, 0.1256], ["Ge", 0.125, 0.625, 0.1256], ["Ge", 0.375, 0.875, 0.1256], ["Ge", 0.625, 0.125, 0.1256], ["Ge", 0.875, 0.375, 0.1256], ["Ge", 0.625, 0.625, 0.1256], ["Ge", 0.875, 0.875, 0.1256], ["Ge", 0.9975, 0.0029, 0.0819], ["Ge", 0.2501, 0.2512, 0.0831], ["Ge", 0.9997, 0.5002, 0.0835], ["Ge", 0.2501, 0.7517, 0.0849], ["Ge", 0.4988, 0.0013, 0.0863], ["Ge", 0.7487, 0.2519, 0.0822], ["Ge", 0.4993, 0.5044, 0.0817], ["Ge", 0.7483, 0.7524, 0.0826], ["Ge", 0.1313, 0.3832, 0.0404], ["Ge", 0.3825, 0.1269, 0.0446], ["Ge", 0.1363, 0.8834, 0.0433], ["Ge", 0.3693, 0.6318, 0.0405], ["Ge", 0.627, 0.3811, 0.0391], ["Ge", 0.8639, 0.1202, 0.0372], ["Ge", 0.6132, 0.8775, 0.0426], ["Ge", 0.8799, 0.631, 0.0412], ["Ge", 0.9859, 0.2694, 0.0036], ["Ge", 0.2791, 0.9912, 0.002], ["Ge", 0.0239, 0.7501, 0.0034], ["Ge", 0.2241, 0.5355, 0.9972], ["Ge", 0.5043, 0.2464, 0.0015], ["Ge", 0.6967, 0.0275, 0.9982], ["Ge", 0.4745, 0.773, 0.9982], ["Ge", 0.7733, 0.4915, 0.9975], ["O", 0.4437, 0.0325, 0.7815], ["O", 0.8663, 0.7959, 0.9004], ["O", 0.695, 0.1926, 0.6837], ["Al", 0.7294, 0.6207, 0.5606], ["O", 0.1024, 0.6401, 0.435], ["Al", 0.3959, 0.9506, 0.5901], ["O", 0.0264, 0.7546, 0.7686], ["O", 0.3758, 0.3654, 0.428], ["O", 0.3598, 0.859, 0.8393], ["Al", 0.6428, 0.5454, 0.7523], ["Al", 0.9964, 0.9167, 0.629], ["O", 0.5434, 0.5345, 0.7929], ["O", 0.4125, 0.2979, 0.9657], ["Al", 0.096, 0.4273, 0.5094], ["O", 0.1589, 0.2911, 0.5003], ["Al", 0.2292, 0.716, 0.6097], ["O", 0.1488, 0.9089, 0.7131], ["O", 0.6671, 0.477, 0.5577], ["O", 0.6063, 0.1272, 0.4303], ["Ca", 0.4246, 0.2105, 0.6142], ["O", 0.3165, 0.1659, 0.4633], ["O", 0.6175, 0.1523, 0.9816], ["O", 0.7542, 0.2924, 0.4595], ["Ca", 0.0585, 0.1933, 0.5553], ["O", 0.3192, 0.0338, 0.6244], ["O", 0.1647, 0.6412, 0.718], ["O", 0.2086, 0.6921, 0.5592], ["O", 0.9427, 0.8402, 0.9703], ["Ca", 0.946, 0.6759, 0.4875], ["Al", 0.1162, 0.1165, 0.9319], ["Al", 0.7247, 0.7999, 0.7783], ["O", 0.3915, 0.2963, 0.677], ["O", 0.5792, 0.4075, 0.9271], ["Ca", 0.4605, 0.0473, 0.5067], ["O", 0.6525, 0.1548, 0.8864], ["Al", 0.5782, 0.3868, 0.805], ["Al", 0.9832, 0.738, 0.8177], ["O", 0.6551, 0.6401, 0.4353], ["O", 0.1349, 0.1841, 0.8866], ["O", 0.2849, 0.8028, 0.773], ["O", 0.0864, 0.9727, 0.9152], ["O", 0.6764, 0.9253, 0.8674], ["Al", 0.8937, 0.0537, 0.7781], ["O", 0.1125, 0.0541, 0.5117], ["O", 0.6376, 0.7198, 0.5884], ["Al", 0.7163, 0.8518, 0.609], ["Ca", 0.8143, 0.9091, 0.5088], ["O", 0.2757, 0.1688, 0.824], ["O", 0.2849, 0.6244, 0.838], ["O", 0.6777, 0.106, 0.5154], ["O", 0.1042, 0.8061, 0.8411], ["Ca", 0.5143, 0.7229, 0.4754], ["Ca", 0.759, 0.0053, 0.6925], ["O", 0.2218, 0.5836, 0.6375], ["Ca", 0.8554, 0.3799, 0.5739], ["Al", 0.0658, 0.0301, 0.7038], ["O", 0.7838, 0.9434, 0.7652], ["Ca", 0.4308, 0.4951, 0.6687], ["Al", 0.7091, 0.2654, 0.6386], ["Ca", 0.8941, 0.1745, 0.8611], ["O", 0.4989, 0.267, 0.7855], ["O", 0.4416, 0.6677, 0.5344], ["O", 0.1679, 0.3933, 0.6899], ["Al", 0.1649, 0.1522, 0.4786], ["O", 0.4658, 0.5518, 0.6064], ["O", 0.3755, 0.8837, 0.9789], ["O", 0.0948, 0.1405, 0.4326], ["O", 0.1502, 0.1482, 0.6777], ["Al", 0.7096, 0.0241, 0.906], ["O", 0.81, 0.3291, 0.9063], ["Al", 0.2927, 0.6494, 0.519], ["Al", 0.4802, 0.6896, 0.5842], ["O", 0.9761, 0.5338, 0.6814], ["Ca", 0.9719, 0.573, 0.7486], ["Ca", 0.7596, 0.7579, 0.956], ["O", 0.8731, 0.8293, 0.6142], ["O", 0.9819, 0.1068, 0.7388], ["O", 0.2812, 0.4849, 0.9536], ["Al", 0.9395, 0.3634, 0.9295], ["Ca", 0.1503, 0.9004, 0.5458], ["Ca", 0.1609, 0.0008, 0.8509], ["Ca", 0.5647, 0.2936, 0.717], ["O", 0.5801, 0.3501, 0.6269], ["O", 0.7243, 0.9361, 0.5663], ["O", 0.9529, 0.9871, 0.6711], ["Al", 0.4132, 0.4103, 0.9279], ["O", 0.9741, 0.5822, 0.8254], ["Ca", 0.6246, 0.0508, 0.8141], ["Al", 0.6577, 0.3063, 0.8964], ["O", 0.6625, 0.8968, 0.6525], ["O", 0.8969, 0.3582, 0.8296], ["O", 0.7591, 0.6542, 0.5122], ["Ca", 0.4762, 0.6535, 0.8444], ["Al", 0.02, 0.4442, 0.843], ["O", 0.6423, 0.3805, 0.8509], ["Al", 0.2452, 0.7621, 0.8239], ["Al", 0.5396, 0.4295, 0.5842], ["Al", 0.8339, 0.3203, 0.7833], ["O", 0.8986, 0.3961, 0.981], ["O", 0.9717, 0.7928, 0.5382], ["O", 0.7041, 0.3985, 0.77], ["O", 0.0483, 0.4207, 0.558], ["Al", 0.1589, 0.7814, 0.7403], ["O", 0.0749, 0.0257, 0.6021], ["O", 0.997, 0.0661, 0.8169], ["O", 0.4428, 0.5629, 0.9064], ["O", 0.5139, 0.0535, 0.5781], ["O", 0.6656, 0.6627, 0.8848], ["O", 0.8205, 0.7683, 0.8213], ["O", 0.5041, 0.9192, 0.4578], ["Al", 0.1332, 0.5443, 0.6801], ["O", 0.8637, 0.0394, 0.9098], ["O", 0.5013, 0.5037, 0.4694], ["O", 0.3779, 0.7908, 0.6073], ["O", 0.5938, 0.4999, 0.7058], ["O", 0.208, 0.2411, 0.6024], ["O", 0.0864, 0.7869, 0.6147], ["O", 0.8615, 0.6056, 0.5891], ["O", 0.8881, 0.2463, 0.5282], ["Ca", 0.2285, 0.4322, 0.587], ["O", 0.2327, 0.5085, 0.5105], ["Al", 0.9484, 0.9121, 0.9214], ["Al", 0.373, 0.1713, 0.7836], ["O", 0.7934, 0.1703, 0.793], ["Al", 0.2347, 0.2733, 0.86], ["O", 0.5612, 0.6993, 0.9628], ["O", 0.1471, 0.3713, 0.8315], ["O", 0.3422, 0.9373, 0.5425], ["Al", 0.8, 0.1803, 0.4941], ["O", 0.4265, 0.3505, 0.561], ["Ca", 0.9718, 0.3213, 0.6878], ["Ca", 0.23, 0.5394, 0.8909], ["O", 0.691, 0.9506, 0.9527], ["O", 0.3305, 0.3559, 0.8878], ["O", 0.9916, 0.477, 0.4725], ["O", 0.2968, 0.729, 0.4726], ["O", 0.2111, 0.0926, 0.9711], ["O", 0.8294, 0.365, 0.641], ["O", 0.0116, 0.455, 0.8961], ["Ca", 0.7985, 0.5507, 0.6571], ["Al", 0.2535, 0.265, 0.6973], ["O", 0.0189, 0.2368, 0.9519], ["O", 0.732, 0.1837, 0.5962], ["O", 0.8765, 0.0618, 0.4673], ["Al", 0.957, 0.7303, 0.5851], ["Al", 0.6657, 0.0783, 0.5672], ["Ca", 0.1018, 0.2322, 0.7812], ["Al", 0.587, 0.5783, 0.9257], ["Ca", 0.3641, 0.3649, 0.4976], ["Al", 0.1864, 0.1082, 0.6272], ["O", 0.2737, 0.2167, 0.746], ["O", 0.5719, 0.8265, 0.7916], ["O", 0.7423, 0.664, 0.7522], ["O", 0.7393, 0.5578, 0.9518], ["Al", 0.42, 0.8825, 0.7915], ["O", 0.1159, 0.6416, 0.9796], ["Ca", 0.6959, 0.4867, 0.4818], ["O", 0.8467, 0.8085, 0.4506], ["Al", 0.7491, 0.7904, 0.8673], ["Ca", 0.7948, 0.5086, 0.8646], ["O", 0.9492, 0.3612, 0.752]]}, "definitions": "The barrier for holes is the channel's valence edge less the insulator's, and that for electrons is the insulator's conduction edge less the channel's. By our own rule, the glass's valence edge passes over one filled level for every 20 anions, which in oxides usually puts it 0.2 to 0.7 eV under the highest, and with nitrogen can put it further. Its conduction edge passes over up to as many empty levels that are spread over fewer than ten atoms.", "run_times": ["r²SCAN and HSE06 on the channel's crystal in our DFT code (8 atoms): 44 s on 16 vCPUs (Intel Xeon).", "melt, quench and vibrations of the glass with PET-MAD, 6 runs (115 atoms): 2,714 to 8,484 s each on 4 vCPUs (AMD EPYC).", "r²SCAN relaxation of the glass in our DFT code, 6 runs (115 atoms): 103 to 380 s each on 16 vCPUs (AMD EPYC, Intel Xeon).", "levels of the glass in our DFT code, once with HSE06 and twice with dielectric-dependent PBE0, 6 runs (115 atoms): 197 to 491 s each on 16 vCPUs (AMD EPYC, Intel Xeon).", "melt and quench of the insulator on the channel with PET-MAD, 10 runs (249 atoms): 750 to 1,465 s each on 16 vCPUs (AMD EPYC, Intel Xeon).", "r²SCAN relaxation of the stack in our DFT code, 10 runs (249 atoms): 299 to 628 s each on 16 vCPUs (AMD EPYC, Intel Xeon)."]}